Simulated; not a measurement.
{"formula": "BiSbTe3", "space_group": "P2/m", "property": "a dopant's or impurity's charge states, levels and formation energy", "of": {"defect": "Ir on Sb's site"}, "series": ["Guests on Sb's site in BiSbTe3 (P2/m)", "Ir on Sb's site in different crystals"], "results": {"r²SCAN+rVV10": {"method": {"name": "r²SCAN+rVV10 supercell at one k-point, searched from several starting structures in PBEsol, corrected for its size, and set against HSE06's band edges, with the energies of the states that are stable or nearly so from a larger supercell of 100 atoms at four k-points", "program": "VASP 6.6.1 for the supercells and the alignment of the band edges, and our DFT code for the host's permittivities, gap in HSE06 and competing phases, with our own scripts for the search, the relaxations and the size correction", "known_error": "As it's run here, against 33 measured levels of 4d and 5d metals on a site (21 in Si or Ge), this method was 0.18 eV off on average, or 14% of the gap (35% at worst), and mostly too high, where guessing mid-gap is 26% off. Any that it didn't find in the gap (5) count as at its edge. That passed our mark. For impurities of all sorts it missed our pass mark in Ge, since it lacked over a fifth of the levels and it often mistook the change from one guest to another: 29 levels were 24% of the gap off on average, and mostly too high. The tests of the method as it's run here weren't blind: the calculation, and our rules for which values count, were refined after results on those cases had been seen, though nothing was fitted to them. Formation energies were checked only for 8 interstitial 3d metals in Si, and were 0.43 eV (16%) from measured ones on average, and mostly too low.", "formation_energies": "They are VASP's, all raised by 0.05 eV, which is our DFT code's difference from it on single points at a charge of 0, each with its own elements. That is because VASP's PAW files here are lighter."}, "values": {"host_band_gap_in_HSE06_eV": 0.6, "stable_charges": [0], "transition_levels": [], "formation_energy_with_fermi_level_at_valence_band_top_eV": {"0": 1.23}, "formation_energy_with_fermi_level_in_mid_gap_eV": 1.23, "growth_for_these_energies": {"favours_the_defect": "most", "chemical_potentials_from_elements_at_0_K_eV": {"Ir": -1.13, "Sb": -0.33}, "in_equilibrium_with": ["solid Sb₂Te₃ from the Materials Project", "solid IrTe₃ (structure by analogy)", "solid IrSbTe from the Materials Project"]}}, "bader_charges": {"method": "Bader's partition of r²SCAN+rVV10's density in our DFT code, on VASP's structures and spins, in units of e. They are usually much smaller than formal charges.", "by_the_cell's_charge": {"0": {"guest": -0.21, "atom_that_it_replaces": 0.6, "nearest_neighbours": [{"element": "Te", "count": 6, "mean_charge": -0.32, "in_the_perfect_crystal": -0.48}]}}}, "second_code": {"method": "Our DFT code repeated the stable states in r²SCAN+rVV10 as single points on VASP's structures and spins, with its own PAW files and its own energies of the elements. It then searched each for a lower electronic state, with the spin free and the atoms held. The structures, the band edges, any change in a larger supercell and any hydrogen-like estimate are taken from the first calculation, so those aren't checked.", "formation_energy_from_the_elements_in_mid_gap": {"VASP_eV": 0.38, "dft_eV": 0.43, "difference_as_percent": 13.2}, "search_by_charge": {"0": "It found no state more than 0.05 eV lower."}}}, "HSE06": {"method": {"name": "HSE06 supercell at one k-point, with the atoms relaxed from where r²SCAN+rVV10 left them after a search in PBEsol, and corrected for its size, with r²SCAN+rVV10's changes of energy in a larger supercell of 100 atoms at four k-points", "program": "Our DFT code, after the semilocal runs in VASP 6.6.1, with our own scripts for the search, the relaxations and the size correction", "known_error": "As it's run here, against 33 measured levels of 4d and 5d metals on a site (21 in Si or Ge), this method was 0.12 eV off on average, or 10% of the gap (32% at worst), and mostly too high, where guessing mid-gap is 26% off. Any that it didn't find in the gap (6) count as at its edge. That passed our mark. For impurities of all sorts it missed our pass mark in Ge, since it lacked over a fifth of the levels and it often mistook the change from one guest to another: 30 levels were 24% of the gap off on average, and mostly too high. The tests of the method as it's run here weren't blind: the calculation, and our rules for which values count, were refined after results on those cases had been seen, though nothing was fitted to them."}, "values": {"host_band_gap_eV": 0.63, "stable_charges": [0], "transition_levels": []}}, "DD-RSH-CAM": {"method": {"name": "DD-RSH-CAM supercell at one k-point, with the atoms relaxed from where r²SCAN+rVV10 left them after a search in PBEsol, and corrected for its size, with r²SCAN+rVV10's changes of energy in a larger supercell of 100 atoms at four k-points", "program": "Our DFT code, after the semilocal runs in VASP 6.6.1, with our own scripts for the search, the relaxations and the size correction", "known_error": "As it's run here, against 31 measured levels of 4d and 5d metals on a site (21 in Si or Ge), this method was 0.17 eV off on average, or 13% of the gap (32% at worst), and mostly too high, where guessing mid-gap is 25% off. Any that it didn't find in the gap (6) count as at its edge. That passed our mark. It gave no value for 2 more. For impurities of all sorts it missed our pass mark in Ge, since it lacked over a fifth of the levels and it often mistook the change from one guest to another: 30 levels were 23% of the gap off on average, and mostly too high. The tests of the method as it's run here weren't blind: the calculation, and our rules for which values count, were refined after results on those cases had been seen, though nothing was fitted to them."}, "values": {"host_band_gap_eV": 0.47, "stable_charges": [0], "transition_levels": []}}}, "agreement": "The functionals r²SCAN+rVV10, HSE06 and DD-RSH-CAM agree that this defect stays neutral, with no donor or acceptor level. These results aren't independent: the hybrids start from r²SCAN+rVV10's structures and spins, or from each other's, and try no other charge, and r²SCAN+rVV10 takes HSE06's band edges.", "formation_energy_from_the_elements_in_mid_gap": {"about": "The guest comes from its element at 0 K, and any atom that it replaces returns to its own, so no compound limits their chemical potentials. The Fermi level is in the middle of HSE06's gap, and each method has its own lowest charge there. The elements have r²SCAN's structures and magnetic orders in each method, but for weak moments and moves worth under 0.05 eV, and any change that r²SCAN found in a larger supercell is added in each. Unless it's noted otherwise, the r²SCAN and rev-vdW-DF2 values are VASP's, shifted by our DFT code's difference from it on single points in r²SCAN. The HSE06 value comes from the same code and supercells as its levels, with no dispersion forces. The rev-vdW-DF2 value comes from single points in VASP on r²SCAN's structures and spins, at each charge within 0.5 eV of the lowest in r²SCAN. HSE06's and rev-vdW-DF2's formation energies haven't been checked against measurements. HSE06's value rests on elemental Ir, and a hybrid is poorly suited to a metal with partly filled d bands.", "r²SCAN+rVV10": {"program": "VASP, shifted towards our DFT code", "charge": 0, "energy_eV": 0.43}, "HSE06": {"program": "our DFT code", "charge": 0, "energy_eV": -0.1, "by_charge_with_fermi_level_at_valence_band_top_eV": {"0": -0.1}}, "rev-vdW-DF2": {"program": "VASP, shifted towards our DFT code", "charge": 0, "energy_eV": 0.62}, "agreement": {"on_the_sign": "too near zero to tell", "spread_eV": 0.72, "spread_as_percent_of_the_mean_size": 188}}, "explaining_quantities": {"about": "These are for the first supercell, and the charges that came out stable, except those whose energy is only an estimate. Each functional relaxes from the last one's structure, and stops once it's predicted to gain under 8 meV more (16 in r²SCAN, after its first step), so distances may be a few hundredths of an Å off its own minimum, or still the last one's. One k-point can split bonds that should be equal, by as much as 6% for a soft centre in a narrow gap, and so a splitting of that size doesn't show a real distortion. A guest's move off its site may be false too. Orbitals are Kohn–Sham ones at the supercell's one k-point, which misses the band edges, and count from that functional's own valence-band top with no correction for the cell's charge, so they aren't transition levels. The nearest atoms needn't all be bonded.", "host_band_edges_on_r²SCAN+rVV10's_structure_with_the_mean_potentials_aligned": {"r²SCAN+rVV10": {"valence_band_top_eV": 0.0, "conduction_band_bottom_eV": 0.44}, "HSE06": {"valence_band_top_eV": -0.16, "conduction_band_bottom_eV": 0.44}}, "host_static_permittivity_in_r²SCAN_principal_values": [27.1, 157.0, 159.9], "r²SCAN+rVV10": {"moments_and_shares": "within VASP's atomic spheres", "nearest_atoms_of_the_replaced_atom_Å": {"Te": [2.98, 3.01, 3.02, 3.19, 3.2, 3.22]}, "by_charge": {"0": {"nearest_atoms_Å": {"Te": [2.71, 2.72, 2.72, 2.74, 2.74, 2.75]}, "guest_off_its_site_Å": 0.26, "largest_move_of_a_host_atom_Å": 0.46, "the_cell's_moment_μB": 0, "highest_filled_orbital": {"eV": -0.17, "percent_on_the_guest": 10}, "lowest_empty_orbital": {"eV": 0.66, "percent_on_the_guest": 8}}}}, "HSE06": {"moments_and_shares": "Hirshfeld's and Voronoi's, in our DFT code", "nearest_atoms_of_the_replaced_atom_Å": {"Te": [2.96, 2.99, 3.0, 3.18, 3.2, 3.21]}, "by_charge": {"0": {"nearest_atoms_Å": {"Te": [2.68, 2.69, 2.69, 2.7, 2.7, 2.71]}, "guest_off_its_site_Å": 0.26, "largest_move_of_a_host_atom_Å": 0.47, "the_cell's_moment_μB": 0, "highest_filled_orbital": {"eV": -0.17, "percent_on_the_guest": 4}, "lowest_empty_orbital": {"eV": 0.94, "percent_on_the_guest": 2}}}}, "DD-RSH-CAM": {"moments_and_shares": "Hirshfeld's and Voronoi's, in our DFT code", "nearest_atoms_of_the_replaced_atom_Å": {"Te": [2.97, 3.0, 3.01, 3.19, 3.2, 3.22]}, "by_charge": {"0": {"nearest_atoms_Å": {"Te": [2.68, 2.69, 2.7, 2.71, 2.71, 2.72]}, "guest_off_its_site_Å": 0.26, "largest_move_of_a_host_atom_Å": 0.48, "the_cell's_moment_μB": 0, "highest_filled_orbital": {"eV": -0.2, "percent_on_the_guest": 3}, "lowest_empty_orbital": {"eV": 0.76, "percent_on_the_guest": 3}}}}}, "structure": {"host": {"relaxed_in": "r²SCAN+rVV10", "relaxed_by": "our DFT code", "cell": {"a": 7.526, "b": 4.339, "c": 10.692, "beta": 103.61}, "sites": [["Bi", "2m", 0.3967, 0, 0.1951], ["Sb", "2n", 0.1013, 0.5, 0.8084], ["Te", "1a", 0, 0, 0], ["Te", "1e", 0.5, 0.5, 0], ["Te", "2m", 0.2064, 0, 0.646], ["Te", "2n", 0.2771, 0.5, 0.3604]], "starting_structure": "an ordered model of a disordered alloy, made by putting other elements into a structure from the Materials Project or the Crystallography Open Database and relaxing it with the learned potential PET-OMat"}, "defect_in_r²SCAN+rVV10": {"supercell_vectors_Å": [[-7.526, 8.678, 0.004], [5.016, 4.339, 10.388], [2.51, 8.678, -10.393]], "the_16_nearest_atoms_from_the_guest_by_charge_Å": {"0": [["Te", 1.05, 1.88, -1.65], ["Te", -2.13, 0.01, -1.7], ["Te", 1.04, -1.89, -1.66], ["Te", -1.1, -1.95, 1.57], ["Te", -1.11, 1.95, 1.58], ["Te", 2.27, 0.0, 1.56], ["Sb", 0.0, 4.28, -0.25], ["Sb", 0.01, -4.29, -0.23], ["Bi", -3.72, 2.18, -0.26], ["Bi", -3.73, -2.17, -0.29], ["Bi", 3.78, -2.18, -0.29], ["Bi", 3.8, 2.14, -0.3], ["Sb", -2.45, 0.01, 3.71], ["Bi", 1.29, 2.18, 3.75], ["Bi", 1.26, -2.16, 3.77], ["Te", -5.01, -0.01, 1.74]]}}}, "notes": {"on all the methods": ["Charges from +2 to −2 were calculated, in a supercell of 50 atoms whose images lie 11.5 Å apart. There, at one mean-value k-point, away from Γ, VASP relaxed 36 defect structures with PBEsol, and then, with r²SCAN+rVV10, the best at each charge that the defect held. A relaxation stops, often at its first step in the second functional, once it is predicted to gain under 4 meV more in the first or 8 meV in the second (16 after its first step), and that gain is counted. One that runs out of steps may have up to 50 meV left. The size correction (after Kumagai and Oba) uses a static permittivity of 27 to 160 by axis. Across a direct gap of only 0.47 eV that permittivity may be too large, and so the correction too small. It may also be unconverged. Of the structures in PBEsol, 4 began from random distortions, at a charge of 0. Where PBEsol left other forms near the best there, the lowest few were relaxed in r²SCAN+rVV10 too. That stage found no clearly lower state that is counted.", "An electron that might trap itself beside it wasn't sought.", "Only the nearest neighbours are listed, so longer bonds may be left out.", "Every value leaves out spin–orbit coupling, which in r²SCAN+rVV10 narrows the host's gap by 0.35 eV (78%). It is strong in the 5d shell of Ir, so any level or spin that involves that shell is less sure.", "The host was relaxed with its symmetry kept. On a coarser k-mesh that both codes took, VASP's gap with the supercell's PAW files differs from our DFT code's in HSE06 by −0.069 eV (−11.4%), and in DD-RSH-CAM by −0.055 eV (−11.9%). The conduction-band bottom is set by our DFT code's gap, so depths below it from VASP's cells would change by as much against VASP's own.", "DD-RSH-CAM's share of exact exchange comes from the electronic permittivity in r²SCAN, and wasn't made self-consistent. Fitted to the screening in the random-phase approximation on r²SCAN's bands, its inverse range is 1.17 Å⁻¹.", "Spin–orbit coupling closes the host's gap in r²SCAN, or nearly does, and may invert its bands, so that gap's change may understate how far the edges move.", "The search can still miss a lower structure. In 91 settled defects of a random sample, twelve further random starting structures at each charge that they held lowered the least energy at some Fermi level by over 0.1 eV in 11, in r²SCAN's first supercell. The median of those falls was 0.4 eV (17% of the gap), and the largest 1.9 eV. Counting unstable charges too, 27 of 424 states fell by over 0.1 eV. This record's values include no such further random structures.", "To scale any error here, 0.1 eV is 17% of this crystal's gap in HSE06. The tests and other runs of ours that the methods' notes cite mostly used earlier builds of the programs."], "on r²SCAN+rVV10": ["Aligned by the mean electrostatic potential, HSE06's valence-band top lies 0.16 eV below r²SCAN+rVV10's, and its conduction-band bottom 0.01 eV above r²SCAN+rVV10's, whose gap is 0.44 eV with the supercell's settings. Unless it is said below, a deep level stays put while those edges move, so its depth changes by that edge's shift.", "With r²SCAN+rVV10, VASP also relaxed the states that are stable or nearly so in a larger supercell, of 100 atoms whose images lie 15.1 Å apart, and corrected them likewise. That changed their energies by +0.04 eV at 0. In that cell they and the perfect crystal were last relaxed with four k-points in place of one, which by itself changed their energies by up to 0.02 eV. The results include those changes, while the structures are the first cell's. Any other charge takes the change of the nearest one that was repeated. Counting from the valence-band top, the first cell alone gave no level in the gap.", "The defect is neutral at every Fermi level, with no level in the gap.", "At a charge of 0, it has 6 Te at 2.71 to 2.75 Å, where Sb had 6 Te at 2.99 to 3.21 Å, and lies 0.3 Å off the site.", "These energies put the crystal 2 meV per atom above its competing phases of other formulas, which is within the functional's error, so it is taken as level with them, which narrows the chemical potentials' range or fixes them.", "Where Ir has a partly filled d or f shell, its levels are less sure, since r²SCAN misplaces such a shell.", "The chemical potentials rest on energies at 0 K in r²SCAN+rVV10, by our DFT code, of the elements, the host and any competing phases, each relaxed within its symmetry and searched for lower magnetic states in small cells. Those phases were picked from lists of known and predicted crystals by earlier calculations and learned potentials' estimates, so one may have been missed. Unmeasured cells that seem to be only the host with a little of the guest weren't counted.", "The potentials depend on a compound of which our lists have no measured structure. If it isn't really so stable, the defect would usually cost less."], "on HSE06": ["Our DFT code then relaxed the perfect cell and one of the defect's structures in HSE06, on the same lattice but without dispersion forces. The perfect cell's atoms moved by up to 0.05 Å, which gained 0.05 eV, and the defect's structures were given the same moves beforehand. The valence-band top and the gap of 0.63 eV are HSE06's by our DFT code for the crystal's own cell, whose atoms were relaxed likewise, but on a k-mesh and with its symmetry kept. That widened the gap by 0.03 eV.", "At each structure's end our DFT code searched for a lower electronic state, with the net spin free. The atoms were held in that search, so it can miss a state that is lower only once they have moved. For the states that count it found none more than 0.03 eV lower.", "With r²SCAN+rVV10, VASP also relaxed the states that are stable or nearly so in a larger supercell, of 100 atoms whose images lie 15.1 Å apart, and corrected them likewise. That changed their energies by +0.04 eV at 0. In that cell they and the perfect crystal were last relaxed with four k-points in place of one, which by itself changed their energies by up to 0.02 eV. HSE06 wasn't run in that cell, and its energies at those charges are given the same changes. Any other charge takes the change of the nearest one that was repeated.", "The defect is neutral at every Fermi level, with no level found in the gap. No positive state was found to be stable in the gap. No negative state was found to be stable in the gap.", "Counting from the valence-band top, the study from r²SCAN+rVV10's energies, in HSE06's gap of 0.60 eV on r²SCAN's structure, has no level in the gap.", "At a charge of 0, it has 6 Te at 2.68 to 2.71 Å, where Sb had 6 Te at 2.96 to 3.20 Å, and lies 0.3 Å off the site.", "The defect's own relaxation in HSE06 gained 0.04 eV at 0.", "Where Ir has a partly filled d or f shell, its levels are less sure, since its starting structures and spins come from semilocal functionals, and a hybrid too can misplace such a shell."], "on DD-RSH-CAM": ["Our DFT code then relaxed the perfect cell and one of the defect's structures in DD-RSH-CAM, on the same lattice but without dispersion forces. The perfect cell's atoms moved by up to 0.02 Å, which gained 0.00 eV, and the defect's structures were given the same moves beforehand. The valence-band top and the gap of 0.47 eV are DD-RSH-CAM's by our DFT code for the crystal's own cell, whose atoms were relaxed likewise, but on a k-mesh and with its symmetry kept. That widened the gap by 0.01 eV. DD-RSH-CAM's share of exact exchange falls from 100% at short range to 3% at long range, which is the inverse of the crystal's electronic permittivity, and is half way between at 0.4 Å.", "At each structure's end our DFT code searched for a lower electronic state, with the net spin free. The atoms were held in that search, so it can miss a state that is lower only once they have moved. For the states that count it found none more than 0.03 eV lower.", "With r²SCAN+rVV10, VASP also relaxed the states that are stable or nearly so in a larger supercell, of 100 atoms whose images lie 15.1 Å apart, and corrected them likewise. That changed their energies by +0.04 eV at 0. In that cell they and the perfect crystal were last relaxed with four k-points in place of one, which by itself changed their energies by up to 0.02 eV. DD-RSH-CAM wasn't run in that cell, and its energies at those charges are given the same changes. Any other charge takes the change of the nearest one that was repeated.", "The defect is neutral at every Fermi level, with no level found in the gap. No positive state was found to be stable in the gap. No negative state was found to be stable in the gap.", "Counting from the valence-band top, the study from r²SCAN+rVV10's energies, in HSE06's gap of 0.6 eV, has no level in the gap.", "At a charge of 0, it has 6 Te at 2.68 to 2.72 Å, where Sb had 6 Te at 2.98 to 3.21 Å, and lies 0.3 Å off the site.", "The defect's own relaxation in DD-RSH-CAM gained 0.03 eV at 0.", "Where Ir has a partly filled d or f shell, its levels are less sure, since its starting structures and spins come from semilocal functionals, and a hybrid too can misplace such a shell."]}, "run_times": ["HSE06 single point, with a search for lower states, in our DFT code (50 atoms): 821 s on 8 vCPUs (Intel Xeon).", "HSE06 relaxation, with a search for lower states, in our DFT code, 2 runs (50 atoms): 300 to 347 s each on 8 vCPUs (AMD EPYC, Intel Xeon).", "HSE06 band edges of the host in our DFT code, 2 runs (10 atoms): 20 to 21 s each on 16 vCPUs (Intel Xeon).", "HSE06 relaxation of the host's own cell in our DFT code (10 atoms): 47 s on 8 vCPUs (AMD EPYC).", "DD-RSH-CAM single point, with a search for lower states, in our DFT code (50 atoms): 683 s on 8 vCPUs (Intel Xeon).", "DD-RSH-CAM relaxation, with a search for lower states, in our DFT code, 2 runs (50 atoms): 514 to 619 s each on 8 vCPUs (AMD EPYC, Intel Xeon).", "DD-RSH-CAM band edges of the host in our DFT code, 2 runs (10 atoms): 20 to 38 s each on 16 vCPUs (AMD EPYC, Intel Xeon).", "DD-RSH-CAM relaxation of the host's own cell in our DFT code (10 atoms): 58 s on 8 vCPUs (AMD EPYC).", "HSE06 single point of a reference in our DFT code, 2 runs (1 to 2 atoms): 16 to 79 s each on 8 vCPUs (AMD EPYC, Intel Xeon).", "r²SCAN+rVV10 single point, with a search for lower states, in our DFT code, 2 runs (50 atoms): 171 to 272 s each on 8 vCPUs (AMD EPYC, Intel Xeon).", "r²SCAN+rVV10 single point of a reference in our DFT code, 2 runs (1 to 2 atoms): 10 to 14 s each on 8 vCPUs (Intel Xeon)."]}